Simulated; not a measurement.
{"formula": "PbO2", "space_group": "P4_2/mnm", "property": "Seebeck coefficient against doping and temperature", "of": {"carriers": "electrons"}, "method": {"name": "Boltzmann equation at a constant relaxation time, on HSE06's bands with spin–orbit coupling, as our own script fitted them to its levels and r²SCAN's", "program": "The DFT code and BoltzTraP2 26.3.1", "known_error": "In our tests on five undoped semimetals at 300 K, it had the wrong sign in two, and missed the measured coefficients by 8 to 79 μV/K, while it gave another, Fe₂VAl, a false gap of about 1 eV. In our tests on 16 doped crystals with gaps under 1 eV in r²SCAN, it missed 66 measured coefficients by 20 μV/K in the median, and nine in ten by under 70."}, "notes": ["BoltzTraP2 interpolated the bands from 551 k-points that symmetry leaves distinct, and misses further points near the edges by about 3 meV.", "The undoped values hang on the gap, and the coefficient above all on the assumption that electrons and holes have the same relaxation time.", "Each mass is that of one parabolic band with as many electrons and the same conductivity or Seebeck coefficient. Those are of the electrons alone, and count the undoped crystal's own among them.", "The values without an axis are for grains of all orientations side by side.", "While one sign of carrier conducts, the coefficient depends on how the relaxation time changes with energy, and not on its length. The second set of values has scattering in proportion to the density of states, which in doped crystals missed measurements by more, nearly always falling short, and sometimes had the wrong sign.", "Doping only moves the Fermi level in the static crystal's bands, which is crude at 10²¹ per cm³. Phonon drag and polarons are left out, and whether the crystal can be so doped or so heated isn't calculated."], "caution": "Some of these results are doubtful; see the notes after them.", "structure": {"cell": {"a": 4.985, "c": 3.405}, "sites": [["Pb", "2a", 0, 0, 0], ["O", "4f", 0.3073, 0.3073, 0]], "relaxed_in": "r²SCAN", "starting_structure": "a measured one from the Crystallography Open Database"}, "values": {"seebeck_coefficient_microvolt_per_K": null}, "ground_state": {"method": "r²SCAN", "program": "dft", "energy_above_hull_meV_per_atom": 0, "magnetic_order": "none"}, "notes_on_the_results": {"notes": ["The fit to HSE06's levels misses by more than our check allows. So the figures are only a guide, and aren't counted as this crystal's values.", "The bands are r²SCAN's, corrected by a fit to HSE06's own levels at 93 k-points. Near the edges the fit misses a point that is left out of it by about 33 meV, on average.", "The bands have a gap of 0.04 eV, against next to no gap or overlap in r²SCAN with spin–orbit coupling. A narrow gap or an overlap can change much with the method, and these results with it.", "Within 0.3 eV of their bottom, the conduction bands have minima at Γ (one valley). Near the valence band's top the fit misses one of HSE06's own levels by 50 meV.", "If the real crystal has a gap, even HSE06 may leave it too narrow or closed, since the structure was relaxed without one, which can move the bonds that set it.", "The undoped crystal's own electrons and holes change the coefficient by 10 μV/K or more up to 10¹⁸ per cm³ at 300 K, up to 10¹⁹ at 600 K and up to 10¹⁹ at 900 K, and the second set's often at heavier doping and lower temperature too. Those values hang on the gap, and on giving electrons and holes the same relaxation time.", "A null Seebeck coefficient at one doping is where the Fermi level would lie over 0.5 eV beyond the gap, which wasn't calculated.", "The highest power factor is sought among the dopings of 10¹⁷ to 10²¹ per cm³ that give the coefficient the carriers' own sign, and leave the Fermi level within 0.5 eV of the gap. At 900 K it is still rising at one of those limits. At 300, 600 and 900 K its coefficient is under 100 μV/K in size, so the carriers' own conduction of heat would leave a poor thermoelectric.", "The remaining notes are on the crystal's structure and ground state.", "The ground state's bands, in r²SCAN, touch or overlap only slightly, and that functional can close a real gap."]}, "run_times": {"this_property": ["r²SCAN+SOC single point with band energies, 8 runs (6 atoms, 588 k-points): from 11 s (bands at 20 k-points) to 28 s (bands at 162 k-points) on 16 vCPUs, summing to 2.4 min.", "Gaussian-process model of a hybrid's correction to the bands, 5 runs: 3 to 4 s each on 4 vCPUs (Intel Xeon), summing to 17 s.", "HSE06+SOC single point with band energies, 4 runs (6 atoms, 108 k-points, light settings): from 3.5 min (bands at 17 k-points) to 4.9 min (bands at 22 k-points) on 16 vCPUs, summing to 16 min.", "BoltzTraP2, band interpolation and Boltzmann transport (6 atoms, 7 bands, 551 irreducible k-points): 30 s on 4 vCPUs (Intel Xeon).", "BoltzTraP2, band interpolation and search for valleys (6 atoms, 7 bands, 551 irreducible k-points): 24 s on 4 vCPUs (Intel Xeon).", "Together these used 5.0 vCPU-hours."]}}